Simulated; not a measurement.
{"formula": "Zn2MnBr6", "space_group": "Ibam", "property": "band gap", "method": {"name": "HSE06, without phonons or spin–orbit coupling", "program": "dft"}, "notes": ["Excitations within a partly filled d shell can absorb light far below this gap.", "The remaining notes are on the crystal's structure and ground state.", "r²SCAN+U+rVV10 can choose the wrong magnetic order, or give one to a crystal that really has none."], "caution": "The crystal's structure or ground state is in some doubt; see the notes after the results.", "structure": {"cell": {"a": 6.441, "b": 13.471, "c": 12.701}, "sites": [["Zn", "8j", 0.1168, 0.1787, 0], ["Mn", "4a", 0, 0, 0.25], ["Br", "8j", 0.247, 0.3485, 0], ["Br", "16k", 0.2366, 0.3922, 0.3428]], "relaxed_in": "r²SCAN+U+rVV10 (U = 1.7 eV on Mn)", "starting_structure": "a calculated one from the Alexandria database"}, "values": {"band_gap_eV": 4.59, "gap_type": "direct", "valence_top_at": "Γ", "conduction_bottom_at": "Γ", "least_direct_gap_eV": 4.59, "sizes_of_the_largest_moments_within_atomic_spheres_μB": {"Mn": 4.45}}, "ground_state": {"method": "r²SCAN+U+rVV10", "program": "dft", "energy_above_hull_meV_per_atom": 50, "band_gap_eV": 3.86, "magnetic_order": "antiferromagnetic"}, "notes_on_the_results": {"notes": ["The remaining notes are on the crystal's structure and ground state.", "The crystal's relaxation moved far from the starting structure.", "The crystal's relaxation began in space group C2/c with 18 atoms in the primitive cell, and ended within 0.03 Å of the higher symmetry of space group Ibam."], "on_the_method": {"known_error": "We have no test on such salts of divalent manganese, and in our tests on ten ionic halides without moments, to which it gave 4 to 6 eV, HSE06 was 1.1 to 2.6 eV narrower than the measured band gap."}}, "run_times": {"this_property": ["HSE06 single point with band energies (18 atoms, 12 k-points, bands at 3 k-points, spin-polarised): 98 s on 16 vCPUs (Intel Xeon)."]}}